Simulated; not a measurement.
{"formula": "SrPd2Bi2", "space_group": "P4/nmm", "property": "surface energy and work function", "of": {"face": "(1 0 1)", "termination": "Sr, with PdBi at 1.04 Å beneath it as cut"}, "method": {"name": "r²SCAN+rVV10 on a slab", "program": "dft", "known_error": "In our r²SCAN tests, work functions were 0.2 eV too low on average and up to 0.7 (37 faces of 16 crystals), and five elements' mean surface energies within 21% of measurement; compounds' are untested."}, "notes": ["The surface stress is rough: in our test on one face of a metal, it went from 0.8 to 1.9 N/m with the mesh and the thickness.", "The cut parts a slightly buckled plane of atoms, and a face that ends in the whole plane can have very different values.", "The cut breaks 17.5 Sr–Bi (3.62 to 3.73 Å), 10.5 Sr–Pd (3.52 to 3.70 Å), 7.0 Pd–Bi (2.76 to 2.78 Å) and 3.5 Bi–Bi (3.41 Å) bonds per nm², for the two new faces together.", "The slab is bare and stoichiometric. A learned potential (PET-OMat) chose its cut and starting positions, from which r²SCAN+rVV10 relaxed it, with its middle held. A reconstruction may have been missed, and no other thickness was tried.", "The values leave out spin–orbit coupling.", "The remaining notes are on the crystal's structure and ground state.", "A real form can lie above another if it is made at high pressure or temperature. DFT can also misrank two forms, as r²SCAN puts rutile above anatase, and hcp Co above bcc."], "caution": "The crystal's structure or ground state is in some doubt; see the notes after the results.", "values": {"surface_energy_J_per_m2": 0.9, "work_function_eV": 3.26, "tensile_surface_stress_averaged_over_directions_N_per_m": 1.1, "outer_atoms_move_out_from_slab_middle_A": {"Sr": -0.46}}, "structure": {"origin_choice": 2, "cell": {"a": 4.817, "c": 10.844}, "sites": [["Sr", "2c", 0.25, 0.25, 0.2371], ["Pd", "2a", 0.75, 0.25, 0], ["Pd", "2c", 0.25, 0.25, 0.6288], ["Bi", "2b", 0.75, 0.25, 0.5], ["Bi", "2c", 0.25, 0.25, 0.8762]], "relaxed_in": "r²SCAN+rVV10", "starting_structure": "a calculated one from the Materials Project", "slab": {"atoms": 30, "thickness_A": 13.2, "surface_cell": {"a": 4.82, "b": 11.87, "gamma": 90.0}}}, "ground_state": {"method": "r²SCAN+rVV10", "program": "dft", "energy_above_hull_meV_per_atom": 6, "magnetic_order": "none"}, "notes_on_the_results": {"notes": ["Another cut of this face gives 0.94 J/m².", "The remaining notes are on the crystal's structure and ground state.", "The crystal lies 6 meV per atom above another structure of this formula, one from the Materials Project in space group P2_1/m."]}, "run_times": {"this_property": ["The learned potential PET-OMat, first guess at the structure, which DFT may not use (10 atoms): 9 s on 4 vCPUs (AMD EPYC).", "The learned potential PET-OMat, screening and relaxations of candidate slabs, 4 runs (at most 112 atoms): from 34 s (1 face) to 5.2 min (13 faces) on 16 vCPUs (AMD EPYC), summing to 8.0 min.", "r²SCAN+rVV10 relaxation in a fixed cell, 5 runs (cell with vacuum): from 14 s (10 atoms, 64 k-points, 4 steps) to 79 s (30 atoms, 32 k-points, 6 steps) on 16 vCPUs (AMD EPYC), summing to 4.5 min.", "r²SCAN+rVV10 single point, 8 runs: from 15 s (10 atoms, 864 k-points) to 93 s (30 atoms, 60 k-points, cell with vacuum) on 16 vCPUs (AMD EPYC), summing to 6.2 min.", "r²SCAN+rVV10 single point (10 atoms, 144 k-points, cell with vacuum): 36 s on 4 vCPUs (AMD EPYC).", "Together these used 5.0 vCPU-hours.", "These runs were for 5 cuts of its faces together."]}}